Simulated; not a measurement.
{"material": "amorphous Si₅₄Al₂₈Ge₁₈ oxide", "family": "silicate glasses and oxynitrides", "design": {"base": "Si", "second": "Al", "second_percent": 28, "third": "Ge", "third_percent": 18, "fourth": null, "fourth_percent": 0, "nitrogen": 0}, "nominal_atomic_percent": {"Al": 9.79, "Ge": 6.29, "O": 65.03, "Si": 18.88}, "method": "The learned potential PET-MAD-S 1.6 cooled 6 melts of about 101 atoms (starting temperature 3900 to 4500 K) at 86 to 99 K/ps, with its pressure corrected to DFT's, to 45% of their starting temperature, and then to 300 K in a few ps. r²SCAN+rVV10 then relaxed each glass's atoms and volume at 0 K. Springs kept the hot anions from pairing. So fast a quench leaves more disorder than a real glass has, and the composition may really crystallise or unmix. VASP then calculated the cells in r²SCAN+rVV10 at one k-point, without spin. A cell counts as relaxed if no force is over 0.15 eV/Å. A learned potential proposes how the ions follow a strain or a field, and directions in which it slides are pinned. That can leave one cell's modulus a fifth too high. The moduli are Voigt's averages, an upper bound. Neighbours are counted within 1.32 times the cation's usual distance to its three nearest anions, and their means are over the cations. The mean bond length averages each kind of bond's median. The formation energy is from the elements' crystals and molecules, whose runs had their own cutoff and k-meshes, with no correction. The electrons' responses are plain r²SCAN's. The spectrum is of independent electrons on a finer mesh, with the empty bands raised by HSE06's shift. Tauc's line is fitted where α is 30,000 to 200,000 per cm, and no gap is given where it ends well below the cells' lowest transitions. The index is at 633 nm, from ε∞ in a finite field, with that spectrum's dispersion.", "check_against_measurements": {"summary": "Against measurements on dense films and bulk glasses of oxides and oxynitrides, this method's mean error, and its root-mean-square error in a change, were: density 1% low and 5% (45 cases); Young's modulus 18% low and 21% (29 cases); index 1% high and 3% (34 cases); dielectric constant κ 3% low and 37% (76 cases); Tauc gap 13% low and 23% (31 cases, and 1 with no value). Over amorphous materials of all sorts, they were 1% high and 2% for 50 bond lengths, and 1% high and 13% for 53 coordination numbers. No formation energy or thermal conductivity was compared.", "properties": {"density": {"bar": "met", "least_change_taken_as_resolved": "12%"}, "Young's modulus": {"bar": "missed, with an error in a change of 21% (23% among films), against a bar of 11% and 64% for predicting no change", "least_change_taken_as_resolved": "26%"}, "refractive index": {"bar": "missed, with an error in a change of 4.1% among films, against a bar of 3.5% and 19% for predicting no change", "least_change_taken_as_resolved": "7%"}, "dielectric constant κ": {"bar": "missed, with an error in a change of 37% (45% among films), against a bar of 15% and 90% for predicting no change", "least_change_taken_as_resolved": "57%"}, "Tauc gap": {"bar": "missed, with an error in a change of 23%, against a bar of 9% and 39% for predicting no change", "least_change_taken_as_resolved": "26%"}, "mean bond length": {"bar": "missed, with an error in a change of 2.7% among films, against a bar of 2% and 22% for predicting no change", "least_change_taken_as_resolved": "4%"}, "mean coordination number": {"bar": "missed, with an error in a change of 13% (15% among films), against a bar of 10% and 69% for predicting no change", "least_change_taken_as_resolved": "17%"}}}, "density_g_per_cm3": {"mean": 2.688, "standard_error": 0.03, "cells": 6}, "youngs_modulus_gpa": {"mean": 70.642, "standard_error": 2.736, "cells": 6}, "refractive_index": {"mean": 1.545, "standard_error": 0.01, "cells": 4}, "static_dielectric_constant": {"mean": 5.065, "standard_error": 0.105, "cells": 4}, "tauc_gap_ev": {"mean": 5.444, "standard_error": 0.249, "cells": 4}, "mean_coordination": {"mean": 4.052, "standard_error": 0.017, "cells": 6}, "mean_bond_length_angstrom": {"mean": 1.685, "standard_error": 0.002, "cells": 6}, "formation_energy_ev_per_atom": {"mean": -2.761, "standard_error": 0.008, "cells": 6}, "reuss_lower_bound_on_youngs_modulus_gpa": 62.016, "neighbours": {"Al": {"O": {"number": 4.15, "median_distance_angstrom": 1.769}}, "Ge": {"O": {"number": 4.026, "median_distance_angstrom": 1.739}}, "O": {"Al": {"number": 0.632, "median_distance_angstrom": 1.769}, "Ge": {"number": 0.388, "median_distance_angstrom": 1.739}, "Si": {"number": 1.16, "median_distance_angstrom": 1.62}}, "Si": {"O": {"number": 4.009, "median_distance_angstrom": 1.62}}}, "spectrum": {"note": "Near and below the gap it includes the defect states that so fast a quench leaves.", "photon_energy_ev": [4.4, 4.9, 5.4, 5.9, 6.4, 6.9, 7.4, 7.9, 8.4], "epsilon_2": [0.0, 0.0, 0.009, 0.03, 0.103, 0.213, 0.404, 0.52, 0.669]}, "notes_on_the_results": {"remarks": ["HSE06's highest filled and lowest empty levels at Γ, which may be a defect's, lie 4.92, 5.21, 5.24, 5.26 eV apart in the cells. It puts the six levels on each side of the gap 1.29 eV further apart, on average, than r²SCAN does.", "Tauc's line is fitted to the cells' mean r²SCAN spectrum of independent electrons, raised by that much, where α is 30,000 to 200,000 cm⁻¹. α first reaches 10,000 cm⁻¹ at 6.15 eV and 100,000 cm⁻¹ at 7.60 eV.", "The cells' own indices are 1.549, 1.560, 1.516, 1.555, and those cells' mean density is 2.714 g/cm³."]}, "run_times": ["melt and quench on the learned potential PET-MAD-S 1.6 (with VASP's single points, to correct its pressure), 6 runs (100 to 103 atoms): 5,729 to 6,332 s each on 4 vCPUs (AMD EPYC, Intel Xeon).", "r²SCAN+rVV10 relaxation in VASP, 6 runs (100 to 103 atoms): 476 to 1,027 s each on 16 vCPUs (AMD EPYC, Intel Xeon).", "r²SCAN response to a field in VASP, 4 runs (100 to 103 atoms): 1,448 to 2,061 s each on 16 vCPUs (AMD EPYC, Intel Xeon).", "r²SCAN+rVV10 force constants in VASP, 4 runs (100 to 103 atoms): 799 to 1,580 s each on 16 vCPUs (AMD EPYC).", "r²SCAN+rVV10 elastic constants in VASP, 6 runs (100 to 103 atoms): 1,508 to 4,132 s each on 16 vCPUs (AMD EPYC, Intel Xeon).", "HSE06 levels in VASP, 4 runs (100 to 103 atoms): 145 to 258 s each on 16 vCPUs (AMD EPYC, Intel Xeon).", "r²SCAN optical spectrum in VASP, 4 runs (100 to 103 atoms): 367 to 775 s each on 16 vCPUs (AMD EPYC).", "r²SCAN response to a field in VASP (again, by damped steps, as the Born charges had missed their sum rule) (100 atoms): 2,819 s on 16 vCPUs (AMD EPYC)."]}